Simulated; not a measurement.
{"formula": "Cu7Te4", "space_group": "P-3m1", "property": "plasma frequency and Fermi velocity", "method": {"name": "r²SCAN", "program": "The DFT code and BoltzTraP2 26.3.1", "known_error": "In our tests on 28 metals, its plasma frequencies missed the measured ones by 13% in the median and were mostly too high, most of all in the magnets Fe and FeSn, at 1.7 and 2.6 times the measured."}, "notes": ["BoltzTraP2 interpolated the bands from 162 irreducible k-points. The sums over the Fermi surface are at 300 K, without spin–orbit coupling. The plasma frequency is Drude's, unscreened. All electrons are taken to have one mean free path λ, which isn't calculated. Correlations that make electrons heavier are left out."], "caution": "The crystal's structure or ground state is in some doubt; see the notes after the results.", "structure": {"cell": {"a": 8.283, "c": 7.301}, "sites": [["Cu", "2d", "1/3", "2/3", 0.1413], ["Cu", "6i", 0.1735, 0.8265, 0.5721], ["Cu", "6i", 0.4865, 0.5135, 0.3296], ["Te", "2d", "1/3", "2/3", 0.7654], ["Te", "6i", 0.152, 0.848, 0.2172]], "relaxed_in": "r²SCAN", "starting_structure": "a calculated one from the Open Quantum Materials Database"}, "values": {"plasma_frequency_eV": 2.45, "rms_fermi_velocity_1e5_m_per_s": 4.03, "resistivity_times_mean_free_path_1e-16_ohm_m2": 34.4, "lowest_plasma_frequency_eV": 1.28, "highest_plasma_frequency_eV": 2.86, "resistivity_times_mean_free_path_along_best_axis_1e-16_ohm_m2": 25.7, "resistivity_times_mean_free_path_along_worst_axis_1e-16_ohm_m2": 108}, "ground_state": {"method": "r²SCAN", "program": "dft", "energy_above_hull_meV_per_atom": 0, "magnetic_order": "none"}, "notes_on_the_results": {"notes": ["The plasma frequency is 2.86 eV in the ab plane and 1.28 along c, with a root mean square of 2.45. On their own k-mesh, these sums have 0.28 states per eV and atom at the Fermi level.", "The resistivity times λ is 25.7 × 10⁻¹⁶ Ω m² in the ab plane and 108 along c, with a harmonic mean of 34.4.", "The remaining notes are on the crystal's structure and ground state.", "Learned potentials relaxed some other structures of this formula and put them higher, and DFT didn't calculate them, so one may still be lower."]}, "run_times": {"this_property": ["r²SCAN single point with band energies, 5 runs (22 atoms, 150 k-points): from 14 s (bands at 27 k-points) to 1.8 min (bands at 320 k-points) on 16 vCPUs (Intel Xeon), summing to 5.8 min.", "BoltzTraP2, band interpolation and Boltzmann transport, 3 runs (22 atoms, 7 bands): from 3 s (70 irreducible k-points) to 4 s (162 irreducible k-points) on 4 vCPUs (AMD EPYC), summing to 11 s.", "Together these used 93 vCPU-minutes."]}}